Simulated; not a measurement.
{"formula": "Ni6SnGe", "space_group": "P-6m2", "property": "plasma frequency and Fermi velocity", "method": {"name": "r²SCAN", "program": "The DFT code and BoltzTraP2 26.3.1", "known_error": "In our tests on 28 metals, its plasma frequencies missed the measured ones by 13% in the median and were mostly too high, most of all in the magnets Fe and FeSn, at 1.7 and 2.6 times the measured."}, "notes": ["BoltzTraP2 interpolated the bands from 444 irreducible k-points. The sums over the Fermi surface are at 300 K, without spin–orbit coupling. The plasma frequency is Drude's, unscreened. All electrons are taken to have one mean free path λ, which isn't calculated. Correlations that make electrons heavier are left out."], "values": {"plasma_frequency_eV": 4.09, "rms_fermi_velocity_1e5_m_per_s": 3.81, "resistivity_times_mean_free_path_1e-16_ohm_m2": 12.2, "lowest_plasma_frequency_eV": 3.28, "highest_plasma_frequency_eV": 5.35, "resistivity_times_mean_free_path_along_best_axis_1e-16_ohm_m2": 6.89, "resistivity_times_mean_free_path_along_worst_axis_1e-16_ohm_m2": 19.9}, "structure": {"cell": {"a": 5.144, "c": 4.125}, "sites": [["Ni", "3j", 0.5002, 0.4998, 0], ["Ni", "3k", 0.8262, 0.1738, 0.5], ["Sn", "1a", 0, 0, 0], ["Ge", "1d", "1/3", "2/3", 0.5]], "relaxed_in": "r²SCAN", "starting_structure": "a calculated one from the Alexandria database"}, "ground_state": {"method": "r²SCAN", "program": "dft", "energy_above_hull_meV_per_atom": 50, "magnetic_order": "none"}, "notes_on_the_results": {"notes": ["The plasma frequency is 3.28 eV in the ab plane and 5.35 along c, with a root mean square of 4.09. On their own k-mesh, these sums have 0.52 states per eV and atom at the Fermi level.", "The resistivity times λ is 19.9 × 10⁻¹⁶ Ω m² in the ab plane and 6.89 along c, with a harmonic mean of 12.2.", "The remaining notes are on the crystal's structure and ground state.", "Another structure of this formula, one built by analogy with a form of Ni₆GeSi, in space group P4/mmm, lies 40 meV per atom below the crystal."]}, "run_times": {"this_property": ["r²SCAN single point with band energies, 2 runs (8 atoms, 640 k-points): 26 s (bands at 72 k-points) and 53 s (bands at 189 k-points) on 4 vCPUs (Intel Xeon).", "r²SCAN single point with band energies, 3 runs (8 atoms, 640 k-points): from 13 s (bands at 320 k-points) to 22 s (bands at 444 k-points) on 16 vCPUs, summing to 54 s.", "BoltzTraP2, band interpolation and Boltzmann transport, 3 runs (8 atoms, 8 bands): from 9 s (72 irreducible k-points) to 11 s (444 irreducible k-points) on 4 vCPUs (AMD EPYC), summing to 30 s.", "Together these used 22 vCPU-minutes."]}}